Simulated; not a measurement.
{"formula": "KBiVBr6", "space_group": "P-31c", "property": "band gap", "method": {"name": "HSE06, without phonons or spin–orbit coupling, but for the values that name the coupling", "program": "dft", "known_error": "In our tests on 44 magnetic insulators of 3d metals, HSE06 missed the measured gap, mostly an edge of absorption, by 0.7 eV on average, and was usually too wide."}, "notes": ["Excitations within a partly filled d shell can absorb light far below this gap.", "That is with the moments along c, and is only an estimate, since a magnet's band edges may be other states in the two methods.", "The remaining notes are on the crystal's structure and ground state.", "r²SCAN+U+rVV10 can choose the wrong magnetic order, or give one to a crystal that really has none."], "caution": "The crystal's structure or ground state is in some doubt; see the notes after the results.", "values": {"band_gap_eV": 3.1, "gap_type": "direct", "valence_top_at": "Γ", "conduction_bottom_at": "Γ", "least_direct_gap_eV": 3.1, "band_gap_with_spin_orbit_eV": 2.14, "sizes_of_the_largest_moments_within_atomic_spheres_μB": {"V": 2.6}}, "structure": {"cell": {"a": 7.128, "c": 13.775}, "sites": [["K", "2b", 0, 0, 0], ["Bi", "2c", "1/3", "2/3", 0.25], ["V", "2d", "2/3", "1/3", 0.25], ["Br", "12i", 0.0225, 0.3783, 0.6353]], "relaxed_in": "r²SCAN+U+rVV10 (U = 1 eV on V)", "starting_structure": "a calculated one from the Alexandria database"}, "ground_state": {"method": "r²SCAN+U+rVV10", "program": "dft", "energy_above_hull_meV_per_atom": 30, "band_gap_eV": 2.48, "band_gap_with_spin_orbit_eV": 1.52, "magnetic_order": "ferromagnetic", "kind_of_order_is_decided_in_this_method": false}, "notes_on_the_results": {"notes": ["Both edges belong to the majority spin.", "The gap with spin–orbit coupling is HSE06's, less the 0.96 eV that the coupling takes from the gap in r²SCAN+U+rVV10 on this structure.", "The remaining notes are on the crystal's structure and ground state.", "The magnetic order is undecided, since the lowest states are too close to rank with confidence. The spins lie 7.1 Å or more apart and hardly couple, so they would be paramagnetic at all but the lowest temperatures.", "The gap depends on the order: in r²SCAN+U+rVV10 and on the same k-points, another state, with opposed spins and no net moment, has a gap that is 0.12 eV wider."]}, "run_times": {"this_property": ["HSE06 single point with band energies (18 atoms, 18 k-points, bands at 4 k-points, spin-polarised): 65 s on 16 vCPUs (Intel Xeon)."]}}